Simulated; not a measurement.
{"material": "amorphous P₀.₆Hf₀.₄O₂.₃ on 4H-SiC", "family": "amorphous insulators on GaN and silicon carbide", "design": {"channel": "4H-SiC", "host": "P", "guest": "Hf", "share": 0.4, "nitrogen": 0}, "what": "one periodic stack of amorphous P₀.₆Hf₀.₄O₂.₃ and 4H-SiC(0001), with two interfaces", "formula": "Hf12C120H24O81P18Si120", "method": "Quenched from the melt with the learned potential PET-MAD, and partly relaxed in r²SCAN with the channel's inner planes held. The barriers use this stack's line-up, HSE06 edges for the channel, and dielectric-dependent PBE0 edges for the vibrating glass. The channel is two mirrored halves, whose backs are capped with hydrogen and face each other across a gap.", "check_against_measurements": {"summary": "Barriers for holes were compared with 18 photoemission values from three groups, mostly of simple oxides on GaN. A change of insulator within one group's values was 0.63 eV off, against 1.03 eV for predicting no change, but among the metal oxides alone it was hardly better than predicting no change. Barriers for electrons failed the same check (1.6 eV off, no better than no change), and oxynitrides, the interface's own dipole and the other properties are unchecked.", "properties": {"barrier for holes": {"bar": "missed, with an error in a change of 0.63 eV, where 0.5 was allowed and predicting no change gives 1.03", "least_change_taken_as_resolved": "0.65 eV"}}, "failed": {"barrier for electrons": "an error in a change of 1.63 eV, against a bar of 0.50 and 1.60 for predicting no change"}}, "known_limit": "Against 12 measured cases on GaN and SiC, ten of this method's conduction edges were within about 0.8 eV, as often high as low. MgO's was about 3 eV too low, and that of an oxide of Al and Ti 1.5 eV too high. So a change in the barrier for electrons between insulators was no better than predicting none.", "caveats": ["By our own rule, a cell is partly crystallised if its cations' strongest Bragg peak is over half a perfect crystal's. Glassy ones have 0.15 to 0.4 of it, and some lie between.", "The hybrid's gaps of these glasses can miss those of real films by about 2 eV either way. Silica's is 9.9 eV against a measured 8.9 (Afanas'ev and Stesmans, 2000), and MgO's barriers on GaN are 2.3 eV for holes and 0.1 for electrons, against a measured 1.2 and 2.8 (Supardan and colleagues, 2019)."], "quench_ps": 13.8, "partly_crystallised": false, "strongest_bragg_peak_of_the_cations": 0.221, "barriers_ev": {"electrons": 2.246, "holes": 3.119}, "r2scan_gap_at_one_k_point_ev": 2.342, "largest_force_left_ev_angstrom": 0.082, "structure_from_learned_potential": {"lattice_angstrom": [[9.228, 5.328, 0.0], [-9.228, 5.328, 0.0], [0.0, 0.0, 46.601]], "sites_fractional": [["Si", 0.0022, 0.5157, 0.5891], ["Si", 0.1656, 0.8411, 0.5871], ["Si", 0.0018, 0.0045, 0.5872], ["Si", 0.1532, 0.3335, 0.5887], ["Si", 0.3262, 0.6726, 0.5884], ["Si", 0.3362, 0.1734, 0.5879], ["Si", 0.4931, 0.5061, 0.5868], ["Si", 0.6684, 0.8444, 0.5893], ["Si", 0.4992, 0.0088, 0.5876], ["Si", 0.6659, 0.3405, 0.5867], ["Si", 0.8325, 0.6792, 0.5907], ["Si", 0.832, 0.1759, 0.5855], ["C", 0.1654, 0.6751, 0.5732], ["C", 0.3336, 0.0076, 0.5742], ["C", 0.1695, 0.1747, 0.5756], ["C", 0.3244, 0.5022, 0.5754], ["C", 0.4986, 0.8401, 0.5761], ["C", 0.4991, 0.3406, 0.5744], ["C", 0.6629, 0.6727, 0.5756], ["C", 0.8348, 0.0085, 0.574], ["C", 0.6644, 0.1726, 0.5736], ["C", 0.8315, 0.5087, 0.5763], ["C", 0.9983, 0.8372, 0.5738], ["C", 0.9974, 0.3438, 0.574], ["Si", 0.1662, 0.6678, 0.5337], ["Si", 0.3332, 0.001, 0.5338], ["Si", 0.1675, 0.1683, 0.5343], ["Si", 0.3309, 0.5, 0.5343], ["Si", 0.4997, 0.8346, 0.5347], ["Si", 0.4997, 0.3346, 0.5337], ["Si", 0.6665, 0.6679, 0.5346], ["Si", 0.8334, 0.0009, 0.5339], ["Si", 0.6662, 0.1673, 0.5334], ["Si", 0.8334, 0.5022, 0.5348], ["Si", 0.9992, 0.8331, 0.534], ["Si", 0.0002, 0.3358, 0.5338], ["C", 0.1667, 0.5, 0.5206], ["C", 0.3333, 0.8333, 0.5206], ["C", 0.1667, 1.0, 0.5206], ["C", 0.3333, 0.3333, 0.5206], ["C", 0.5, 0.6667, 0.5206], ["C", 0.5, 0.1667, 0.5206], ["C", 0.6667, 0.5, 0.5206], ["C", 0.8333, 0.8333, 0.5206], ["C", 0.6667, 1.0, 0.5206], ["C", 0.8333, 0.3333, 0.5206], ["C", 0.0, 0.6667, 0.5206], ["C", 0.0, 0.1667, 0.5206], ["Si", 0.1667, 0.5, 0.48], ["Si", 0.3333, 0.8333, 0.48], ["Si", 0.1667, 1.0, 0.48], ["Si", 0.3333, 0.3333, 0.48], ["Si", 0.5, 0.6667, 0.48], ["Si", 0.5, 0.1667, 0.48], ["Si", 0.6667, 0.5, 0.48], ["Si", 0.8333, 0.8333, 0.48], ["Si", 0.6667, 1.0, 0.48], ["Si", 0.8333, 0.3333, 0.48], ["Si", 0.0, 0.6667, 0.48], ["Si", 0.0, 0.1667, 0.48], ["C", 0.1667, 0.6667, 0.4665], ["C", 0.3333, 0.0, 0.4665], ["C", 0.1667, 0.1667, 0.4665], ["C", 0.3333, 0.5, 0.4665], ["C", 0.5, 0.8333, 0.4665], ["C", 0.5, 0.3333, 0.4665], ["C", 0.6667, 0.6667, 0.4665], ["C", 0.8333, 0.0, 0.4665], ["C", 0.6667, 0.1667, 0.4665], ["C", 0.8333, 0.5, 0.4665], ["C", 0.0, 0.8333, 0.4665], ["C", 0.0, 0.3333, 0.4665], ["Si", 0.1667, 0.6667, 0.426], ["Si", 0.3333, 0.0, 0.426], ["Si", 0.1667, 0.1667, 0.426], ["Si", 0.3333, 0.5, 0.426], ["Si", 0.5, 0.8333, 0.426], ["Si", 0.5, 0.3333, 0.426], ["Si", 0.6667, 0.6667, 0.426], ["Si", 0.8333, 0.0, 0.426], ["Si", 0.6667, 0.1667, 0.426], ["Si", 0.8333, 0.5, 0.426], ["Si", 0.0, 0.8333, 0.426], ["Si", 0.0, 0.3333, 0.426], ["C", 1.0, 0.5, 0.4126], ["C", 0.1667, 0.8333, 0.4126], ["C", 0.0, 0.0, 0.4126], ["C", 0.1667, 0.3333, 0.4126], ["C", 0.3333, 0.6667, 0.4126], ["C", 0.3333, 0.1667, 0.4126], ["C", 0.5, 0.5, 0.4126], ["C", 0.6667, 0.8333, 0.4126], ["C", 0.5, 1.0, 0.4126], ["C", 0.6667, 0.3333, 0.4126], ["C", 0.8333, 0.6667, 0.4126], ["C", 0.8333, 0.1667, 0.4126], ["Si", 1.0, 0.5, 0.3719], ["Si", 0.1667, 0.8333, 0.3719], ["Si", 0.0, 0.0, 0.3719], ["Si", 0.1667, 0.3333, 0.3719], ["Si", 0.3333, 0.6667, 0.3719], ["Si", 0.3333, 0.1667, 0.3719], ["Si", 0.5, 0.5, 0.3719], ["Si", 0.6667, 0.8333, 0.3719], ["Si", 0.5, 1.0, 0.3719], ["Si", 0.6667, 0.3333, 0.3719], ["Si", 0.8333, 0.6667, 0.3719], ["Si", 0.8333, 0.1667, 0.3719], ["C", 0.1667, 0.6667, 0.3584], ["C", 0.3333, 0.0, 0.3584], ["C", 0.1667, 0.1667, 0.3584], ["C", 0.3333, 0.5, 0.3584], ["C", 0.5, 0.8333, 0.3584], ["C", 0.5, 0.3333, 0.3584], ["C", 0.6667, 0.6667, 0.3584], ["C", 0.8333, 0.0, 0.3584], ["C", 0.6667, 0.1667, 0.3584], ["C", 0.8333, 0.5, 0.3584], ["C", 0.0, 0.8333, 0.3584], ["C", 0.0, 0.3333, 0.3584], ["H", 0.1667, 0.6667, 0.3354], ["H", 0.3333, 0.0, 0.3354], ["H", 0.1667, 0.1667, 0.3354], ["H", 0.3333, 0.5, 0.3354], ["H", 0.5, 0.8333, 0.3354], ["H", 0.5, 0.3333, 0.3354], ["H", 0.6667, 0.6667, 0.3354], ["H", 0.8333, 0.0, 0.3354], ["H", 0.6667, 0.1667, 0.3354], ["H", 0.8333, 0.5, 0.3354], ["H", 0.0, 0.8333, 0.3354], ["H", 0.0, 0.3333, 0.3354], ["Si", 0.9903, 0.4845, 0.997], ["Si", 0.1688, 0.8367, 0.9973], ["Si", 0.0019, 0.0056, 0.998], ["Si", 0.1712, 0.3327, 0.0018], ["Si", 0.3326, 0.6614, 0.0002], ["Si", 0.3371, 0.1652, 0.9998], ["Si", 0.4968, 0.4981, 0.0026], ["Si", 0.6641, 0.8317, 0.9997], ["Si", 0.4998, 0.9989, 0.0012], ["Si", 0.6628, 0.337, 0.0007], ["Si", 0.8298, 0.6632, 0.9979], ["Si", 0.83, 0.1624, 0.0023], ["C", 0.1612, 0.661, 0.0097], ["C", 0.3317, 0.9967, 0.014], ["C", 0.1697, 0.1661, 0.0135], ["C", 0.3329, 0.4997, 0.0156], ["C", 0.497, 0.8297, 0.0135], ["C", 0.4982, 0.3336, 0.015], ["C", 0.6659, 0.6655, 0.0133], ["C", 0.8315, 0.9967, 0.0136], ["C", 0.6659, 0.1693, 0.0143], ["C", 0.8344, 0.4993, 0.0126], ["C", 0.9989, 0.8332, 0.0108], ["C", 0.0009, 0.3297, 0.0135], ["Si", 0.165, 0.6656, 0.0527], ["Si", 0.3323, 0.9991, 0.054], ["Si", 0.1672, 0.1662, 0.0539], ["Si", 0.3335, 0.5001, 0.0551], ["Si", 0.4994, 0.8324, 0.054], ["Si", 0.4995, 0.3331, 0.0547], ["Si", 0.667, 0.6668, 0.0539], ["Si", 0.8331, 0.9989, 0.054], ["Si", 0.6663, 0.1675, 0.0543], ["Si", 0.8342, 0.5002, 0.0535], ["Si", 0.0, 0.8336, 0.0526], ["Si", 0.0003, 0.3333, 0.0541], ["C", 0.1667, 0.5, 0.0674], ["C", 0.3333, 0.8333, 0.0674], ["C", 0.1667, 1.0, 0.0674], ["C", 0.3333, 0.3333, 0.0674], ["C", 0.5, 0.6667, 0.0674], ["C", 0.5, 0.1667, 0.0674], ["C", 0.6667, 0.5, 0.0674], ["C", 0.8333, 0.8333, 0.0674], ["C", 0.6667, 1.0, 0.0674], ["C", 0.8333, 0.3333, 0.0674], ["C", 0.0, 0.6667, 0.0674], ["C", 0.0, 0.1667, 0.0674], ["Si", 0.1667, 0.5, 0.1081], ["Si", 0.3333, 0.8333, 0.1081], ["Si", 0.1667, 1.0, 0.1081], ["Si", 0.3333, 0.3333, 0.1081], ["Si", 0.5, 0.6667, 0.1081], ["Si", 0.5, 0.1667, 0.1081], ["Si", 0.6667, 0.5, 0.1081], ["Si", 0.8333, 0.8333, 0.1081], ["Si", 0.6667, 1.0, 0.1081], ["Si", 0.8333, 0.3333, 0.1081], ["Si", 0.0, 0.6667, 0.1081], ["Si", 0.0, 0.1667, 0.1081], ["C", 0.1667, 0.6667, 0.1216], ["C", 0.3333, 0.0, 0.1216], ["C", 0.1667, 0.1667, 0.1216], ["C", 0.3333, 0.5, 0.1216], ["C", 0.5, 0.8333, 0.1216], ["C", 0.5, 0.3333, 0.1216], ["C", 0.6667, 0.6667, 0.1216], ["C", 0.8333, 0.0, 0.1216], ["C", 0.6667, 0.1667, 0.1216], ["C", 0.8333, 0.5, 0.1216], ["C", 0.0, 0.8333, 0.1216], ["C", 0.0, 0.3333, 0.1216], ["Si", 0.1667, 0.6667, 0.1621], ["Si", 0.3333, 0.0, 0.1621], ["Si", 0.1667, 0.1667, 0.1621], ["Si", 0.3333, 0.5, 0.1621], ["Si", 0.5, 0.8333, 0.1621], ["Si", 0.5, 0.3333, 0.1621], ["Si", 0.6667, 0.6667, 0.1621], ["Si", 0.8333, 0.0, 0.1621], ["Si", 0.6667, 0.1667, 0.1621], ["Si", 0.8333, 0.5, 0.1621], ["Si", 0.0, 0.8333, 0.1621], ["Si", 0.0, 0.3333, 0.1621], ["C", 1.0, 0.5, 0.1755], ["C", 0.1667, 0.8333, 0.1755], ["C", 0.0, 0.0, 0.1755], ["C", 0.1667, 0.3333, 0.1755], ["C", 0.3333, 0.6667, 0.1755], ["C", 0.3333, 0.1667, 0.1755], ["C", 0.5, 0.5, 0.1755], ["C", 0.6667, 0.8333, 0.1755], ["C", 0.5, 1.0, 0.1755], ["C", 0.6667, 0.3333, 0.1755], ["C", 0.8333, 0.6667, 0.1755], ["C", 0.8333, 0.1667, 0.1755], ["Si", 1.0, 0.5, 0.2161], ["Si", 0.1667, 0.8333, 0.2161], ["Si", 0.0, 0.0, 0.2161], ["Si", 0.1667, 0.3333, 0.2161], ["Si", 0.3333, 0.6667, 0.2161], ["Si", 0.3333, 0.1667, 0.2161], ["Si", 0.5, 0.5, 0.2161], ["Si", 0.6667, 0.8333, 0.2161], ["Si", 0.5, 1.0, 0.2161], ["Si", 0.6667, 0.3333, 0.2161], ["Si", 0.8333, 0.6667, 0.2161], ["Si", 0.8333, 0.1667, 0.2161], ["C", 0.1667, 0.6667, 0.2297], ["C", 0.3333, 0.0, 0.2297], ["C", 0.1667, 0.1667, 0.2297], ["C", 0.3333, 0.5, 0.2297], ["C", 0.5, 0.8333, 0.2297], ["C", 0.5, 0.3333, 0.2297], ["C", 0.6667, 0.6667, 0.2297], ["C", 0.8333, 0.0, 0.2297], ["C", 0.6667, 0.1667, 0.2297], ["C", 0.8333, 0.5, 0.2297], ["C", 0.0, 0.8333, 0.2297], ["C", 0.0, 0.3333, 0.2297], ["H", 0.1667, 0.6667, 0.2526], ["H", 0.3333, 0.0, 0.2526], ["H", 0.1667, 0.1667, 0.2526], ["H", 0.3333, 0.5, 0.2526], ["H", 0.5, 0.8333, 0.2526], ["H", 0.5, 0.3333, 0.2526], ["H", 0.6667, 0.6667, 0.2526], ["H", 0.8333, 0.0, 0.2526], ["H", 0.6667, 0.1667, 0.2526], ["H", 0.8333, 0.5, 0.2526], ["H", 0.0, 0.8333, 0.2526], ["H", 0.0, 0.3333, 0.2526], ["O", 0.2011, 0.3588, 0.9666], ["O", 0.1655, 0.7349, 0.9145], ["O", 0.6436, 0.318, 0.6225], ["O", 0.4614, 0.6428, 0.662], ["P", 0.6472, 0.8323, 0.9308], ["O", 0.5611, 0.4668, 0.6676], ["O", 0.5074, 0.3153, 0.8537], ["O", 0.6512, 0.1449, 0.767], ["P", 0.5508, 0.0566, 0.8428], ["P", 0.3889, 0.702, 0.6852], ["P", 0.6493, 0.3472, 0.8403], ["O", 0.0142, 0.0154, 0.7645], ["O", 0.4173, 0.4421, 0.7139], ["Hf", 0.878, 0.5867, 0.7492], ["P", 0.857, 0.9991, 0.764], ["O", 0.7991, 0.9491, 0.9221], ["O", 0.9486, 0.9824, 0.8782], ["O", 0.8334, 0.2006, 0.6208], ["O", 0.5158, 0.3089, 0.9131], ["O", 0.2575, 0.0473, 0.7753], ["O", 0.917, 0.1055, 0.6602], ["O", 0.6553, 0.8285, 0.9653], ["O", 0.1515, 0.9516, 0.7269], ["O", 0.7795, 0.9181, 0.7374], ["Hf", 0.174, 0.707, 0.6479], ["O", 0.7471, 0.2562, 0.9277], ["O", 0.3037, 0.1988, 0.6965], ["O", 0.3396, 0.4832, 0.9205], ["O", 0.017, 0.5466, 0.6234], ["O", 0.5116, 0.0088, 0.9671], ["O", 0.1879, 0.8565, 0.9625], ["O", 0.772, 0.9319, 0.7909], ["P", 0.8009, 0.2419, 0.7555], ["O", 0.0074, 0.5563, 0.7232], ["O", 0.5447, 0.6336, 0.758], ["O", 0.2934, 0.3819, 0.6655], ["O", 0.5073, 0.0449, 0.6236], ["O", 0.9665, 0.7543, 0.8648], ["O", 0.9571, 0.4311, 0.9617], ["P", 0.9577, 0.2374, 0.6427], ["O", 0.2262, 0.5787, 0.6869], ["O", 0.9876, 0.2608, 0.9255], ["Hf", 0.8493, 0.8792, 0.6487], ["Hf", 0.5178, 0.1593, 0.9416], ["O", 0.5312, 0.8548, 0.9199], ["O", 0.7091, 0.6913, 0.8613], ["O", 0.6873, 0.2251, 0.8487], ["O", 0.5282, 0.194, 0.6684], ["O", 0.1781, 0.006, 0.8553], ["O", 0.3065, 0.6706, 0.6225], ["O", 0.687, 0.8633, 0.6234], ["O", 0.8963, 0.1641, 0.7641], ["O", 0.4743, 0.4936, 0.9662], ["O", 0.3624, 0.1688, 0.9659], ["P", 0.8818, 0.2809, 0.9435], ["O", 0.7195, 0.7682, 0.6814], ["O", 0.8028, 0.6394, 0.9636], ["O", 0.0388, 0.7879, 0.7694], ["P", 0.1179, 0.9453, 0.7603], ["O", 0.0115, 0.0047, 0.6211], ["Hf", 0.7117, 0.8335, 0.8303], ["P", 0.5799, 0.5629, 0.7826], ["O", 0.8275, 0.1613, 0.9674], ["O", 0.3796, 0.8237, 0.671], ["O", 0.8346, 0.7068, 0.6248], ["O", 0.3354, 0.6297, 0.965], ["O", 0.9044, 0.7554, 0.7201], ["O", 0.4745, 0.3979, 0.7833], ["P", 0.3311, 0.4926, 0.9512], ["O", 0.4831, 0.0626, 0.8142], ["O", 0.0967, 0.7713, 0.6845], ["O", 0.0149, 0.0391, 0.9646], ["O", 0.4986, 0.2217, 0.7394], ["O", 0.6219, 0.9604, 0.8408], ["P", 0.8065, 0.6328, 0.8705], ["O", 0.7401, 0.5993, 0.7787], ["O", 0.6449, 0.3499, 0.966], ["O", 0.8656, 0.3948, 0.7677], ["Hf", 0.5322, 0.3263, 0.7043], ["O", 0.1021, 0.3052, 0.6242], ["P", 0.4517, 0.4975, 0.6545], ["O", 0.7876, 0.5723, 0.9001], ["Hf", 0.4874, 0.2029, 0.781], ["O", 0.0127, 0.9493, 0.6821], ["O", 0.065, 0.9055, 0.9218], ["O", 0.6941, 0.5124, 0.7231], ["Hf", 0.666, 0.7056, 0.7197], ["O", 0.5801, 0.6449, 0.8106], ["Hf", 0.3538, 0.1605, 0.885], ["P", 0.5115, 0.1824, 0.6364], ["O", 0.7806, 0.5003, 0.8498], ["O", 0.3305, 0.0128, 0.9185], ["Hf", 0.016, 0.0705, 0.9217], ["O", 0.4606, 0.4902, 0.6222], ["O", 0.93, 0.9047, 0.8288], ["O", 0.6516, 0.3488, 0.8081], ["O", 0.3719, 0.1797, 0.6242], ["Hf", 0.024, 0.4074, 0.7037], ["P", 0.0155, 0.9258, 0.8572], ["P", 0.0398, 0.854, 0.7013], ["O", 0.14, 0.3048, 0.7112], ["Hf", 0.651, 0.5153, 0.9347], ["O", 0.179, 0.851, 0.6219], ["P", 0.1803, 0.8645, 0.9281], ["P", 0.2806, 0.3267, 0.6986], ["O", 0.48, 0.7321, 0.7116], ["O", 0.2065, 0.1885, 0.9007], ["O", 0.9665, 0.3562, 0.6631], ["O", 0.4526, 0.0307, 0.8677], ["O", 0.8268, 0.2563, 0.7227], ["O", 0.6318, 0.6818, 0.923]]}, "structure_after_r2scan": {"lattice_angstrom": [[9.228, 5.328, 0.0], [-9.228, 5.328, 0.0], [0.0, 0.0, 46.601]], "sites_fractional": [["Si", 0.0038, 0.5104, 0.5889], ["Si", 0.1677, 0.8371, 0.5872], ["Si", 0.0038, 0.0004, 0.5874], ["Si", 0.1559, 0.3292, 0.5884], ["Si", 0.3299, 0.6692, 0.5884], ["Si", 0.3389, 0.169, 0.5882], ["Si", 0.495, 0.5006, 0.5873], ["Si", 0.6703, 0.8399, 0.5895], ["Si", 0.5013, 0.0039, 0.587], ["Si", 0.6681, 0.3363, 0.5865], ["Si", 0.8343, 0.6744, 0.5904], ["Si", 0.8341, 0.1716, 0.5856], ["C", 0.1677, 0.6714, 0.5734], ["C", 0.3351, 0.0035, 0.5742], ["C", 0.1715, 0.1707, 0.5756], ["C", 0.3272, 0.4987, 0.5757], ["C", 0.5011, 0.8363, 0.5759], ["C", 0.501, 0.337, 0.5745], ["C", 0.6639, 0.6682, 0.5759], ["C", 0.8363, 0.0047, 0.5743], ["C", 0.6669, 0.1691, 0.5735], ["C", 0.8335, 0.5049, 0.5762], ["C", 0.0003, 0.8337, 0.5739], ["C", 0.9993, 0.3396, 0.574], ["Si", 0.1665, 0.6673, 0.5338], ["Si", 0.3332, 0.0003, 0.5338], ["Si", 0.1681, 0.1675, 0.5344], ["Si", 0.3314, 0.4994, 0.5344], ["Si", 0.5002, 0.8339, 0.5346], ["Si", 0.4999, 0.3339, 0.5338], ["Si", 0.6664, 0.667, 0.5348], ["Si", 0.8336, 0.0003, 0.5341], ["Si", 0.6667, 0.1667, 0.5334], ["Si", 0.8337, 0.5015, 0.5347], ["Si", 0.9996, 0.8325, 0.534], ["Si", 0.0004, 0.3351, 0.5338], ["C", 0.1667, 0.5, 0.5206], ["C", 0.3333, 0.8333, 0.5206], ["C", 0.1667, 1.0, 0.5206], ["C", 0.3333, 0.3333, 0.5206], ["C", 0.5, 0.6667, 0.5206], ["C", 0.5, 0.1667, 0.5206], ["C", 0.6667, 0.5, 0.5206], ["C", 0.8333, 0.8333, 0.5206], ["C", 0.6667, 1.0, 0.5206], ["C", 0.8333, 0.3333, 0.5206], ["C", 0.0, 0.6667, 0.5206], ["C", 0.0, 0.1667, 0.5206], ["Si", 0.1667, 0.5, 0.48], ["Si", 0.3333, 0.8333, 0.48], ["Si", 0.1667, 1.0, 0.48], ["Si", 0.3333, 0.3333, 0.48], ["Si", 0.5, 0.6667, 0.48], ["Si", 0.5, 0.1667, 0.48], ["Si", 0.6667, 0.5, 0.48], ["Si", 0.8333, 0.8333, 0.48], ["Si", 0.6667, 1.0, 0.48], ["Si", 0.8333, 0.3333, 0.48], ["Si", 0.0, 0.6667, 0.48], ["Si", 0.0, 0.1667, 0.48], ["C", 0.1667, 0.6667, 0.4665], ["C", 0.3333, 0.0, 0.4665], ["C", 0.1667, 0.1667, 0.4665], ["C", 0.3333, 0.5, 0.4665], ["C", 0.5, 0.8333, 0.4665], ["C", 0.5, 0.3333, 0.4665], ["C", 0.6667, 0.6667, 0.4665], ["C", 0.8333, 0.0, 0.4665], ["C", 0.6667, 0.1667, 0.4665], ["C", 0.8333, 0.5, 0.4665], ["C", 0.0, 0.8333, 0.4665], ["C", 0.0, 0.3333, 0.4665], ["Si", 0.1667, 0.6667, 0.426], ["Si", 0.3333, 0.0, 0.426], ["Si", 0.1667, 0.1667, 0.426], ["Si", 0.3333, 0.5, 0.426], ["Si", 0.5, 0.8333, 0.426], ["Si", 0.5, 0.3333, 0.426], ["Si", 0.6667, 0.6667, 0.426], ["Si", 0.8333, 0.0, 0.426], ["Si", 0.6667, 0.1667, 0.426], ["Si", 0.8333, 0.5, 0.426], ["Si", 0.0, 0.8333, 0.426], ["Si", 0.0, 0.3333, 0.426], ["C", 1.0, 0.5, 0.4126], ["C", 0.1667, 0.8333, 0.4126], ["C", 0.0, 0.0, 0.4126], ["C", 0.1667, 0.3333, 0.4126], ["C", 0.3333, 0.6667, 0.4126], ["C", 0.3333, 0.1667, 0.4126], ["C", 0.5, 0.5, 0.4126], ["C", 0.6667, 0.8333, 0.4126], ["C", 0.5, 1.0, 0.4126], ["C", 0.6667, 0.3333, 0.4126], ["C", 0.8333, 0.6667, 0.4126], ["C", 0.8333, 0.1667, 0.4126], ["Si", 1.0, 0.5, 0.3719], ["Si", 0.1667, 0.8333, 0.3719], ["Si", 0.0, 0.0, 0.3719], ["Si", 0.1667, 0.3333, 0.3719], ["Si", 0.3333, 0.6667, 0.3719], ["Si", 0.3333, 0.1667, 0.3719], ["Si", 0.5, 0.5, 0.3719], ["Si", 0.6667, 0.8333, 0.3719], ["Si", 0.5, 1.0, 0.3719], ["Si", 0.6667, 0.3333, 0.3719], ["Si", 0.8333, 0.6667, 0.3719], ["Si", 0.8333, 0.1667, 0.3719], ["C", 0.1667, 0.6667, 0.3584], ["C", 0.3333, 0.0, 0.3584], ["C", 0.1667, 0.1667, 0.3584], ["C", 0.3333, 0.5, 0.3584], ["C", 0.5, 0.8333, 0.3584], ["C", 0.5, 0.3333, 0.3584], ["C", 0.6667, 0.6667, 0.3584], ["C", 0.8333, 0.0, 0.3584], ["C", 0.6667, 0.1667, 0.3584], ["C", 0.8333, 0.5, 0.3584], ["C", 0.0, 0.8333, 0.3584], ["C", 0.0, 0.3333, 0.3584], ["H", 0.1667, 0.6667, 0.3354], ["H", 0.3333, 0.0, 0.3354], ["H", 0.1667, 0.1667, 0.3354], ["H", 0.3333, 0.5, 0.3354], ["H", 0.5, 0.8333, 0.3354], ["H", 0.5, 0.3333, 0.3354], ["H", 0.6667, 0.6667, 0.3354], ["H", 0.8333, 0.0, 0.3354], ["H", 0.6667, 0.1667, 0.3354], ["H", 0.8333, 0.5, 0.3354], ["H", 0.0, 0.8333, 0.3354], ["H", 0.0, 0.3333, 0.3354], ["Si", 0.9905, 0.4822, 0.9971], ["Si", 0.1686, 0.8335, 0.9979], ["Si", 0.0021, 0.0034, 0.9979], ["Si", 0.1706, 0.3307, 0.002], ["Si", 0.3326, 0.6597, 0.0002], ["Si", 0.337, 0.1628, 0.9999], ["Si", 0.4967, 0.4962, 0.003], ["Si", 0.6649, 0.8298, 0.9998], ["Si", 0.4998, 0.9962, 0.0013], ["Si", 0.6627, 0.3342, 0.001], ["Si", 0.8291, 0.6604, 0.9982], ["Si", 0.8303, 0.1605, 0.0024], ["C", 0.1614, 0.6589, 0.0097], ["C", 0.3317, 0.9945, 0.0141], ["C", 0.1695, 0.1642, 0.0133], ["C", 0.3326, 0.4979, 0.0156], ["C", 0.4976, 0.8277, 0.0134], ["C", 0.498, 0.3317, 0.015], ["C", 0.6658, 0.6638, 0.0134], ["C", 0.8318, 0.9949, 0.0135], ["C", 0.666, 0.1671, 0.0142], ["C", 0.8345, 0.4971, 0.0126], ["C", 0.9987, 0.8311, 0.0106], ["C", 0.0007, 0.3279, 0.0137], ["Si", 0.1649, 0.665, 0.0527], ["Si", 0.3325, 0.9989, 0.0539], ["Si", 0.1673, 0.1659, 0.0538], ["Si", 0.3334, 0.4998, 0.0551], ["Si", 0.4993, 0.832, 0.0539], ["Si", 0.4994, 0.3328, 0.0547], ["Si", 0.6669, 0.6665, 0.0539], ["Si", 0.8332, 0.9986, 0.0539], ["Si", 0.6663, 0.1672, 0.0543], ["Si", 0.8342, 0.4997, 0.0535], ["Si", 0.9998, 0.8331, 0.0526], ["Si", 0.0003, 0.3329, 0.0541], ["C", 0.1667, 0.5, 0.0674], ["C", 0.3333, 0.8333, 0.0674], ["C", 0.1667, 1.0, 0.0674], ["C", 0.3333, 0.3333, 0.0674], ["C", 0.5, 0.6667, 0.0674], ["C", 0.5, 0.1667, 0.0674], ["C", 0.6667, 0.5, 0.0674], ["C", 0.8333, 0.8333, 0.0674], ["C", 0.6667, 1.0, 0.0674], ["C", 0.8333, 0.3333, 0.0674], ["C", 0.0, 0.6667, 0.0674], ["C", 0.0, 0.1667, 0.0674], ["Si", 0.1667, 0.5, 0.1081], ["Si", 0.3333, 0.8333, 0.1081], ["Si", 0.1667, 1.0, 0.1081], ["Si", 0.3333, 0.3333, 0.1081], ["Si", 0.5, 0.6667, 0.1081], ["Si", 0.5, 0.1667, 0.1081], ["Si", 0.6667, 0.5, 0.1081], ["Si", 0.8333, 0.8333, 0.1081], ["Si", 0.6667, 1.0, 0.1081], ["Si", 0.8333, 0.3333, 0.1081], ["Si", 0.0, 0.6667, 0.1081], ["Si", 0.0, 0.1667, 0.1081], ["C", 0.1667, 0.6667, 0.1216], ["C", 0.3333, 0.0, 0.1216], ["C", 0.1667, 0.1667, 0.1216], ["C", 0.3333, 0.5, 0.1216], ["C", 0.5, 0.8333, 0.1216], ["C", 0.5, 0.3333, 0.1216], ["C", 0.6667, 0.6667, 0.1216], ["C", 0.8333, 0.0, 0.1216], ["C", 0.6667, 0.1667, 0.1216], ["C", 0.8333, 0.5, 0.1216], ["C", 0.0, 0.8333, 0.1216], ["C", 0.0, 0.3333, 0.1216], ["Si", 0.1667, 0.6667, 0.1621], ["Si", 0.3333, 0.0, 0.1621], ["Si", 0.1667, 0.1667, 0.1621], ["Si", 0.3333, 0.5, 0.1621], ["Si", 0.5, 0.8333, 0.1621], ["Si", 0.5, 0.3333, 0.1621], ["Si", 0.6667, 0.6667, 0.1621], ["Si", 0.8333, 0.0, 0.1621], ["Si", 0.6667, 0.1667, 0.1621], ["Si", 0.8333, 0.5, 0.1621], ["Si", 0.0, 0.8333, 0.1621], ["Si", 0.0, 0.3333, 0.1621], ["C", 1.0, 0.5, 0.1755], ["C", 0.1667, 0.8333, 0.1755], ["C", 0.0, 0.0, 0.1755], ["C", 0.1667, 0.3333, 0.1755], ["C", 0.3333, 0.6667, 0.1755], ["C", 0.3333, 0.1667, 0.1755], ["C", 0.5, 0.5, 0.1755], ["C", 0.6667, 0.8333, 0.1755], ["C", 0.5, 1.0, 0.1755], ["C", 0.6667, 0.3333, 0.1755], ["C", 0.8333, 0.6667, 0.1755], ["C", 0.8333, 0.1667, 0.1755], ["Si", 1.0, 0.5, 0.2161], ["Si", 0.1667, 0.8333, 0.2161], ["Si", 0.0, 0.0, 0.2161], ["Si", 0.1667, 0.3333, 0.2161], ["Si", 0.3333, 0.6667, 0.2161], ["Si", 0.3333, 0.1667, 0.2161], ["Si", 0.5, 0.5, 0.2161], ["Si", 0.6667, 0.8333, 0.2161], ["Si", 0.5, 1.0, 0.2161], ["Si", 0.6667, 0.3333, 0.2161], ["Si", 0.8333, 0.6667, 0.2161], ["Si", 0.8333, 0.1667, 0.2161], ["C", 0.1667, 0.6667, 0.2297], ["C", 0.3333, 0.0, 0.2297], ["C", 0.1667, 0.1667, 0.2297], ["C", 0.3333, 0.5, 0.2297], ["C", 0.5, 0.8333, 0.2297], ["C", 0.5, 0.3333, 0.2297], ["C", 0.6667, 0.6667, 0.2297], ["C", 0.8333, 0.0, 0.2297], ["C", 0.6667, 0.1667, 0.2297], ["C", 0.8333, 0.5, 0.2297], ["C", 0.0, 0.8333, 0.2297], ["C", 0.0, 0.3333, 0.2297], ["H", 0.1667, 0.6667, 0.2526], ["H", 0.3333, 0.0, 0.2526], ["H", 0.1667, 0.1667, 0.2526], ["H", 0.3333, 0.5, 0.2526], ["H", 0.5, 0.8333, 0.2526], ["H", 0.5, 0.3333, 0.2526], ["H", 0.6667, 0.6667, 0.2526], ["H", 0.8333, 0.0, 0.2526], ["H", 0.6667, 0.1667, 0.2526], ["H", 0.8333, 0.5, 0.2526], ["H", 0.0, 0.8333, 0.2526], ["H", 0.0, 0.3333, 0.2526], ["O", 0.2013, 0.3562, 0.9666], ["O", 0.1641, 0.7228, 0.916], ["O", 0.6482, 0.3102, 0.6222], ["O", 0.4572, 0.6141, 0.6637], ["P", 0.6491, 0.826, 0.9309], ["O", 0.5667, 0.4467, 0.6681], ["O", 0.515, 0.2866, 0.853], ["O", 0.6709, 0.1198, 0.7689], ["P", 0.5556, 0.0259, 0.8441], ["P", 0.3907, 0.6686, 0.6891], ["P", 0.6595, 0.3168, 0.8412], ["O", 0.0268, 0.982, 0.7684], ["O", 0.4154, 0.4003, 0.7153], ["Hf", 0.8903, 0.5587, 0.7483], ["P", 0.873, 0.9723, 0.766], ["O", 0.7996, 0.9448, 0.9216], ["O", 0.9445, 0.9526, 0.8778], ["O", 0.8386, 0.1933, 0.6212], ["O", 0.5121, 0.2954, 0.9125], ["O", 0.2748, 0.0185, 0.7745], ["O", 0.9234, 0.0977, 0.6604], ["O", 0.6603, 0.8241, 0.9652], ["O", 0.1567, 0.9346, 0.7267], ["O", 0.7999, 0.8959, 0.7387], ["Hf", 0.1773, 0.6977, 0.647], ["O", 0.7493, 0.2519, 0.9277], ["O", 0.3162, 0.1647, 0.6947], ["O", 0.3403, 0.4785, 0.9207], ["O", 0.0205, 0.5365, 0.6234], ["O", 0.5131, 0.0046, 0.9672], ["O", 0.1899, 0.8516, 0.9631], ["O", 0.7808, 0.9033, 0.792], ["P", 0.8194, 0.2134, 0.7566], ["O", 0.9985, 0.5166, 0.7194], ["O", 0.5608, 0.6032, 0.7576], ["O", 0.2979, 0.3508, 0.6659], ["O", 0.511, 0.0348, 0.623], ["O", 0.971, 0.7255, 0.8665], ["O", 0.9584, 0.4264, 0.9617], ["P", 0.9644, 0.2285, 0.6424], ["O", 0.2428, 0.5363, 0.6961], ["O", 0.9889, 0.2539, 0.9255], ["Hf", 0.851, 0.8672, 0.6486], ["Hf", 0.5191, 0.1544, 0.942], ["O", 0.5303, 0.8448, 0.9204], ["O", 0.7119, 0.6562, 0.8614], ["O", 0.6937, 0.1933, 0.8503], ["O", 0.5415, 0.1793, 0.6677], ["O", 0.1786, 0.9774, 0.8564], ["O", 0.3154, 0.6683, 0.6227], ["O", 0.6899, 0.8553, 0.6238], ["O", 0.9161, 0.1382, 0.7665], ["O", 0.4745, 0.4902, 0.9663], ["O", 0.3637, 0.1651, 0.9659], ["P", 0.884, 0.2762, 0.9435], ["O", 0.7275, 0.7464, 0.681], ["O", 0.7999, 0.6337, 0.9639], ["O", 0.0587, 0.7584, 0.7676], ["P", 0.1326, 0.9182, 0.7605], ["O", 0.0132, 0.9966, 0.6212], ["Hf", 0.7173, 0.802, 0.8312], ["P", 0.5958, 0.5336, 0.7824], ["O", 0.8292, 0.1575, 0.9674], ["O", 0.3642, 0.78, 0.675], ["O", 0.8381, 0.6982, 0.6248], ["O", 0.3362, 0.6266, 0.965], ["O", 0.9138, 0.7324, 0.7202], ["O", 0.4913, 0.3686, 0.7836], ["P", 0.3314, 0.4893, 0.9514], ["O", 0.4942, 0.0344, 0.8148], ["O", 0.1053, 0.7555, 0.6848], ["O", 0.0159, 0.0355, 0.9642], ["O", 0.5229, 0.1995, 0.7397], ["O", 0.6253, 0.9281, 0.8423], ["P", 0.8115, 0.6022, 0.8718], ["O", 0.7556, 0.569, 0.7786], ["O", 0.6449, 0.3447, 0.9661], ["O", 0.8873, 0.3695, 0.7672], ["Hf", 0.5429, 0.3018, 0.7049], ["O", 0.1074, 0.297, 0.6239], ["P", 0.4537, 0.4726, 0.6554], ["O", 0.7901, 0.5495, 0.902], ["Hf", 0.5064, 0.1752, 0.7815], ["O", 0.0158, 0.9298, 0.6823], ["O", 0.0639, 0.8941, 0.9225], ["O", 0.7051, 0.4905, 0.7225], ["Hf", 0.6831, 0.6876, 0.7198], ["O", 0.5939, 0.6155, 0.8101], ["Hf", 0.3534, 0.141, 0.8849], ["P", 0.5182, 0.1733, 0.636], ["O", 0.7898, 0.4676, 0.8524], ["O", 0.3297, 0.0007, 0.9189], ["Hf", 0.016, 0.06, 0.9214], ["O", 0.4611, 0.4745, 0.6228], ["O", 0.9328, 0.8674, 0.8293], ["O", 0.6706, 0.3219, 0.809], ["O", 0.3783, 0.1717, 0.6245], ["Hf", 0.0326, 0.3706, 0.7041], ["P", 0.0162, 0.8951, 0.8582], ["P", 0.0459, 0.8362, 0.7014], ["O", 0.1386, 0.2524, 0.7103], ["Hf", 0.6493, 0.5076, 0.9355], ["O", 0.182, 0.8433, 0.6222], ["P", 0.1798, 0.8538, 0.929], ["P", 0.2837, 0.2857, 0.6985], ["O", 0.5002, 0.7162, 0.7128], ["O", 0.2048, 0.1713, 0.899], ["O", 0.9807, 0.3495, 0.6632], ["O", 0.4543, 0.003, 0.8682], ["O", 0.8407, 0.2163, 0.7239], ["O", 0.6377, 0.6773, 0.9228]]}, "definitions": "The barrier for holes is the channel's valence edge less the insulator's, and that for electrons is the insulator's conduction edge less the channel's. By our own rule, the glass's valence edge passes over one filled level for every 20 anions, which in oxides usually puts it 0.2 to 0.7 eV under the highest, and with nitrogen can put it further. Its conduction edge passes over up to as many empty levels that are spread over fewer than ten atoms.", "run_times": ["r²SCAN and HSE06 on the channel's crystal (8 atoms): 8 s on 16 vCPUs (Intel Xeon).", "melt, quench and vibrations of the glass with PET-MAD, 6 runs (99 atoms): 1,644 to 2,021 s each on 4 vCPUs (AMD EPYC).", "r²SCAN relaxation of the glass in the DFT code, 6 runs (99 atoms): 142 to 767 s each on 16 vCPUs (AMD EPYC, Intel Xeon).", "levels of the glass in the DFT code, once with HSE06 and twice with dielectric-dependent PBE0, 6 runs (99 atoms): 315 to 812 s each on 16 vCPUs (AMD EPYC, Intel Xeon).", "melt and quench of the insulator on the channel with PET-MAD, 10 runs (279 atoms): 966 to 2,751 s each on 16 vCPUs (AMD EPYC, Intel Xeon).", "r²SCAN relaxation of the stack in the DFT code, 10 runs (375 atoms): 264 to 653 s each on 16 vCPUs (AMD EPYC, Intel Xeon)."]}